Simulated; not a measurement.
{"formula": "BeAl2SiN4", "space_group": "I-42m", "property": "band gap", "method": {"name": "HSE06, without phonons or spin–orbit coupling, but for the values that name the coupling", "program": "dft"}, "structure": {"cell": {"a": 4.22, "c": 8.446}, "sites": [["Be", "2a", 0, 0, 0], ["Al", "4d", 0, 0.5, 0.25], ["Si", "2b", 0, 0, 0.5], ["N", "8i", 0.2435, 0.2435, 0.3831]], "relaxed_in": "r²SCAN", "starting_structure": "a calculated one from the Alexandria database"}, "values": {"band_gap_eV": 4.69, "gap_type": "direct", "valence_top_at": "Γ", "conduction_bottom_at": "Γ", "least_direct_gap_eV": 4.69, "band_gap_with_spin_orbit_eV": 4.68}, "ground_state": {"method": "r²SCAN", "program": "dft", "energy_above_hull_meV_per_atom": 50, "band_gap_eV": 4.04, "magnetic_order": "none"}, "notes_on_the_results": {"notes": ["The gap with spin–orbit coupling is HSE06's, less the 0.01 eV that the coupling takes from the gap in r²SCAN on this structure."], "on_the_method": {"known_error": "In our tests on crystals other than halides to which it gave 4 to 6 eV, HSE06 missed 14 measured band gaps by 0.4 eV on average, nearly always too narrow, and 28 edges of absorption by as much, either way."}}, "run_times": {"this_property": ["HSE06 single point with band energies (8 atoms, 75 k-points, bands at 1 k-point): 8 s on 16 vCPUs (Intel Xeon 6975P-C).", "r²SCAN+SOC single point with band energies (8 atoms, 128 k-points, with a search for the band edges over many further k-points): 10 s on 16 vCPUs (Intel Xeon).", "Together these used 4.8 vCPU-minutes.", "Of these, the runs added for a study of the band edges with spin–orbit coupling (methods run: r²SCAN+SOC) used 2.7 vCPU-minutes.", "A calculation may also rest on runs that weren't added for it."]}}